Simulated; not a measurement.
{"formula": "Na3Ac2PuTe6", "space_group": "C2/m", "property": "magnetic ordering temperature, exchange couplings and magnons", "method": {"name": "r²SCAN+rVV10 fit to collinear orders' energies, with a classical Monte Carlo", "program": "The DFT code and UppASD 6.0.2", "known_error": "Our tests had too few crystals with such spins to give its error."}, "notes": ["These values belong to the calculated collinear order, which may well not be the real one, and another order would have others.", "The couplings are from the energies of collinear orders, with the relaxed crystal held. 10 runs were made, in cells of up to 24 atoms. The k-meshes have 24 points.", "The Curie–Weiss temperature is much rougher than an ordering temperature, and can have the wrong sign where couplings compete.", "With the same couplings, quantum spins S would have mean-field and Curie–Weiss temperatures (S + 1)/S times as large as these classical ones.", "The remaining notes are on the crystal's structure and ground state.", "A partly filled 5f shell has several states in r²SCAN, and a calculation can end in one that is up to 0.1 eV per atom above the lowest, with another gap and another ranking of the magnetic orders.", "With moments on an open 5f shell, the gap in r²SCAN+rVV10 was typically one to two thirds of HSE06's in our tests, both without spin–orbit coupling, which may narrow them.", "r²SCAN+rVV10 can choose the wrong magnetic order, or give one to a crystal that really has none."], "caution": "Some of these results are doubtful; see the notes after them.", "values": {"curie_temperature_K": null}, "structure": {"cell": {"a": 8.109, "b": 14.001, "c": 7.882, "beta": 110}, "sites": [["Na", "2a", 0, 0, 0], ["Na", "4g", 0, 0.331, 0], ["Ac", "4h", 0, 0.1664, 0.5], ["Pu", "2d", 0, 0.5, 0.5], ["Te", "4i", 0.2622, 0, 0.7475], ["Te", "8j", 0.2431, 0.3398, 0.7491]], "relaxed_in": "r²SCAN+rVV10", "starting_structure": "a calculated one from the Alexandria database"}, "ground_state": {"method": "r²SCAN+rVV10", "program": "dft", "energy_above_hull_meV_per_atom": 5, "magnetic_order": "ferromagnetic", "kind_of_order_is_decided_in_this_method": false}, "notes_on_the_results": {"notes": ["Because of the f moments of Pu, none of the figures below is given as a value.", "They are fitted to E = −Σ J e·e over pairs of unit vectors, so a positive J favours parallel spins. There are 4 couplings, out to 9.2 Å, which take in those of longer bonds. Of the couplings, 1 is too small to tell from none, and taken as none. The fit misses the energies by 0.01 meV per spin, where those energies span 0.29 meV per spin. The spins are Pu 5.0 μB, by the orders' net moments. Spin–orbit coupling is left out, and the functional describes the f moments of Pu badly, so what follows may be far from the truth. One of the orders lies 0.29 meV per spin below the calculated order.", "The chief couplings in meV, each with the first atom's number of such neighbours: Pu–Pu +0.04 (2 at 7.88 Å), −0.04 (4 at 8.09 Å), −0.10 (2 at 9.17 Å).", "All of one atom's couplings add up to: Pu −0.27 meV.", "Cooled in UppASD, the model ends in a spiral with a period of about 12 Å, 0.30 meV per spin below this order. In that state the Pu–Pu pairs at 8.09 Å that are parallel in this order have a mean cosine of −0.50, and the Pu–Pu pairs at 9.17 Å that are parallel in this order have a mean cosine of −0.99.", "In a classical Monte Carlo (UppASD) the cooled state orders at 0.69 K, against 1.2 K in mean field. That state isn't the collinear order that was calculated. The order's stiffness depends on distant couplings, which stand in for all longer ones, so the Monte Carlo's figure is rough. The Curie–Weiss temperature is −1.0 K for these classical spins.", "The remaining notes are on the crystal's structure and ground state.", "The ground state's moments on plutonium are the spins alone, without the orbital moments that spin–orbit coupling brings. The real moments on plutonium, and their order, may be quite different, or they may vanish.", "The magnetic order is undecided, since the lowest states are too close to rank with confidence.", "The gap depends on the order: in r²SCAN+rVV10 and on the same k-points, another state, with opposed spins and no net moment, has a gap that is 0.12 eV wider."]}, "run_times": {"this_property": ["r²SCAN+rVV10 single point, 10 runs (24 atoms, 24 k-points, spin-polarised): 2.2 to 12 min each on 16 vCPUs, summing to 56 min.", "UppASD, classical Heisenberg Monte Carlo temperature scan with the model's ground state (1 spin and 4 couplings per cell, supercells of some thousands of spins): 22 s on 16 vCPUs (AMD EPYC).", "Together these used 15 vCPU-hours."]}}